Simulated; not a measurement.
{"formula": "Mn2CrGe", "space_group": "F-43m", "property": "magnetic ground state among collinear orders", "method": {"name": "r²SCAN", "program": "dft", "known_error": "On metals of V to Ni other than oxides and halides in our tests, it told rightly whether a magnet has a net moment or is an antiferromagnet in 82 of 96, made strong magnets' net moments 14% too large on average, and gave moments to 13 of 22 that have no magnetic order. Its competing phases and elements may have used any of our builds. Put on one zero, their energies agreed within 0.13 meV per atom in nine of ten, but about one magnetic run in fifty ended in another state."}, "notes": ["The moments are spins alone, and a site's is that within a sphere whose radius is about 0.4 of its atom's shortest bond.", "A label such as Mn1 counts that element's sites, in the structure's order.", "Moments that are too large can reverse the polarisation's sign, as they do in iron.", "r²SCAN puts the magnetic metals Cr, Fe and Co too low in energy beside many of their compounds, so one that has been made can seem unstable, most of all where that element is among its competing phases.", "In our tests r²SCAN made most magnetic metals' net moments too large, a few by over half. A weak moment can be several times too large, and even a large one may not be real.", "r²SCAN's large moments on Mn made several metals' volumes over 5% too large in our tests."], "caution": "Some of these results are doubtful; see the notes after them.", "values": {"magnetic_order": "ferrimagnetic", "kind_of_order_is_decided_in_this_method": true, "net_moment_μB_per_formula_unit": 3.73, "magnetisation_T": 0.74, "site_moments_μB": {"Mn1": 3.81, "Mn2": -3.64, "Cr": 3.34, "Ge": -0.11}, "spin_polarisation_at_fermi_level_percent": -3, "list_of_orders": [{"order": "the ground state's order (spins opposed in all of the Mn1–Mn2 pairs at 2.63 Å, all of the Cr–Mn2 pairs at 2.63 Å and none of the Cr–Mn1 pairs at 3.04 Å)", "energy_meV_per_magnetic_atom": -66}, {"order": "spins opposed in 1/4 of the Mn1–Mn2 pairs at 2.63 Å, 3/4 of the Cr–Mn2 pairs at 2.63 Å and half of the Cr–Mn1 pairs at 3.04 Å", "energy_meV_per_magnetic_atom": -12.1}, {"order": "Cr opposed to Mn (spins opposed in none of the Mn1–Mn2 pairs at 2.63 Å, all of the Cr–Mn2 pairs at 2.63 Å and all of the Cr–Mn1 pairs at 3.04 Å)", "energy_meV_per_magnetic_atom": 0}]}, "structure": {"cell": {"a": 6.16}, "sites": [["Mn", "4a", 0, 0, 0], ["Mn", "4c", 0.25, 0.25, 0.25], ["Cr", "4b", 0.5, 0.5, 0.5], ["Ge", "4d", 0.75, 0.75, 0.75]], "relaxed_in": "r²SCAN", "starting_structure": "a calculated one from the Alexandria database"}, "ground_state": {"method": "r²SCAN", "program": "dft", "energy_above_hull_meV_per_atom": 85}, "notes_on_the_results": {"notes": ["By their coarse meshes of k-points, the list's energies can be several meV off.", "The polarisation is averaged over about 0.1 eV, and is negative since it favours the minority spin.", "Another structure of this formula, one built by analogy with a form of Mn₂VGe, in space group Fm-3m, lies 17 meV per atom below the crystal.", "Spins are opposed in all of the Cr–Mn2 pairs at 2.67 Å and in all of the Mn1–Mn2 pairs at 2.67 Å.", "This is the lowest state found from ten collinear starts. The list's distances and energies, per Mn or Cr atom, are from rougher runs with fewer k-points, on the structure relaxed from parallel spins. With the two compared states relaxed and with the full k-points, this state lies 76 meV per Mn or Cr atom below the state that parallel spins led to. Some spins of a parallel start turned over by themselves, so there is no relaxed parallel state to compare with. The list leaves out further states, from +23 up."]}}